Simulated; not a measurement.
{"title": "On bare bixbyite Y₂O₃(111), one Y atom takes 1 hfac", "sort": "removal by an acid", "process": "A model of a step in thermal atomic layer etching. Materials and reagents are varied systematically, so this pair needn't be a known or workable etch.", "surface": "bare bixbyite Y₂O₃(111). The reacting atom is one of the top Y atoms, chosen for its low coordination. It starts with 5 O as neighbours.", "notation": "Each energy is that of its equation's right side less the left, so it's negative where energy is released. What isn't in square brackets is a gas. hfac is hexafluoroacetylacetonate.", "series": [{"series": "On oxides, a metal atom takes 1 hfac", "what_changes": "the surface", "here": "bare bixbyite Y₂O₃(111)"}, {"series": "On the (111) face of a bixbyite oxide, a metal atom takes 1 hfac", "what_changes": "the compound", "here": "Y₂O₃"}, {"series": "On bare bixbyite Y₂O₃(111), one Y atom takes 1 of an anionic ligand", "what_changes": "the ligand", "here": "hfac"}, {"series": "On bare bixbyite Y₂O₃(111), one Y atom takes one hfac after another", "what_changes": "their number", "here": 1}], "method": {"slab": "The slab was cut from the bulk crystal, with 3 trilayers, of which the lowest is held. Its back is bare and relaxed. For this record DFT relaxed all but the 40 held atoms of the slab's 120 (Y₄₈O₇₂), in a periodic cell of 14.97 by 14.97 Å at 120° (1.94 nm²) that is 27.5 Å high.", "dft": "Plane-wave PAW DFT in our DFT code, with a cutoff of 570 eV (around which the plane waves fade out), the Γ point alone, Gaussian smearing of 0.02 eV and a dipole correction. Each gas is one molecule in a box, at the same cutoff. Structures were converged on r²SCAN+rVV10's own forces, to 0.03 eV/Å unless a doubt says otherwise, by our optimiser, in which a learned potential only chooses the next point. Each energy is then a single point with a search for lower electronic states, magnetic ones included. The values in HSE06-D3(BJ), rev-vdW-DF2, RPBE and ωB97M-V are such single points on r²SCAN+rVV10's structures, and not those methods' own minima or saddles. RPBE has no dispersion term, so can put a state that dispersion binds, as it does a large adsorbed molecule, far too high.", "search": "Each changed surface was searched with the potential PET-MAD-S 1.6, learned from r²SCAN without spin, with D3(BJ) added, in 432 relaxations from random starts, short hot dynamics, ligands placed anew, hops of anions and hops of protons. Only forms in which every ligand is whole and bonded to the reacting atom, and no other metal atom has moved by over 1.6 Å, were counted. Those counts include a deeper search, from new starts and with more moves of anions, for the surface with 1 hfac on its Y atom and 1 H on its O atoms. Molecules' shapes and spins were searched with the learned potential OrbMol-v2. DFT relaxed the lowest one or few of each, and its own lowest is given. A lower form may exist."}, "known_errors": ["This sort missed our check against whether acetylacetone etches oxide powders continuously, a little or not at all, which tests only an order. Over 9 cases, the energy of an atom's whole removal from one flat face in r²SCAN+rVV10 put 7 of 20 like pairs (35%) in the measured order, where the mark was 75% and chance gives 50%. So these energies alone don't tell which oxides an acid etches. No other acid was tested. Split afterwards, 4 of 6 pairs of one valence were right, but only 3 of the other 14. The likely reason is that these energies lack the entropy of the gas that is used up, and so favour a metal that takes more ligands.", "A search with twice the effort and another seed led DFT to a form of one of the changed surfaces over 0.1 eV lower in 11 of 46 repeated cases (by up to 1.33 eV). Those repeats were made without any deeper search. On halides, slabs with 1.5 to 2.1 times the atoms changed 12 cases' energies by 0.076 eV on average (2.1% of their mean size), and by at most 0.22. VASP, on the same structures and where it found the same total moments, changed 26 cases' energies by 0.035 eV on average (1.3% of their mean size), and by at most 0.18. A finer k-mesh changed 24 cases' energies by 0.007 eV on average (0.2% of their mean size), and by at most 0.08.", "With two or more ligands on the atom, one search alone can miss a far lower form. ", "Molecules and crystals passed our check of the changes between like cases, against measured or tabulated enthalpies, which include the vibrations that these energies lack. r²SCAN+rVV10's mean errors, with their shares of the enthalpies' mean size, were 0.17 eV (5%) for 19 sublimations of halides, 0.10 eV (9%) for 13 gaseous dimers and adducts, 0.31 eV (33%) for 9 gas reactions that each exchange two to four F for Cl (half of it from InF₃ alone) and 0.33 eV (35%) for 4 reactions that form gaseous acetylacetonates. In the first two groups its values mostly lie above the enthalpies. On r²SCAN+rVV10's structures the four shares were 4, 8, 50 and 52% in HSE06-D3(BJ); 11, 10, 39 and 46% in rev-vdW-DF2; 43, 42, 41 and 53% in RPBE; 4, 5, 35 and 24% in ωB97M-V.", "Energies are electronic ones, extrapolated to no smearing, with no zero-point, thermal or entropy terms and no spin–orbit coupling. They hold for this slab and coverage, and the slab's size wasn't varied for this case.", "These are differences between minima. No barrier was calculated, nor any decomposition of the ligands, and each gas is the one written molecule, though some would condense or form larger ones."], "values": [{"quantity": "energy to take up the last ligand from its acid", "definition": "[the starting surface] + Hhfac → [the surface with 1 hfac on its Y atom and 1 H on its O atoms]", "eV": {"r²SCAN+rVV10": -3.72, "HSE06-D3(BJ)": -3.53, "rev-vdW-DF2": -3.17, "RPBE": -1.63, "ωB97M-V": -3.88}, "agreement": "The 4 methods with dispersion agree on the sign, and span 0.71 eV, or 19% of r²SCAN+rVV10's value. RPBE, without dispersion, has the same sign as r²SCAN+rVV10."}], "notes": ["In the search for the surface with 1 hfac on its Y atom and 1 H on its O atoms, the learned potential met a form 0.47 eV below its own lowest, in which a ligand was no longer bonded to the reacting atom, and which DFT didn't calculate. That form was passed over, so the state may be metastable."], "states": {"about": "All of these are r²SCAN+rVV10's, unless a key names another method. An atom's number is its place in the cell, and a bonded neighbour is any atom within about 1.3 times the sum of the covalent radii. A slab's gap and edges are those of the whole thin slab at its k-points, surface states and underside included, so they aren't the material's own. The dipole is the whole cell's, and is positive where its positive end is on top. Numbers differ from state to state. Positions are those of the reacting atom, its ligands and their bonded neighbours, or of the atoms around a vacancy, with the vacuum along +z.", "each": [{"state": "the starting surface", "formula": "Y₄₈O₇₂", "bonded_neighbours_Å": {"Y106": "O115 2.18, O80 2.20, O111 2.24, O109 2.24, O88 2.40"}, "bonds_that_tie_it_to_the_surface_Å": {"Y106": [2.18, 2.2, 2.24, 2.24, 2.4]}, "bader_charges_e": {"Y106": 2.19}, "gap_eV": {"r²SCAN+rVV10": 3.51, "HSE06-D3(BJ)": 4.38}, "band_edges_from_the_vacuum_eV": {"r²SCAN+rVV10": {"highest_filled": -5.7, "lowest_empty": -2.19}, "HSE06-D3(BJ)": {"highest_filled": -6.37, "lowest_empty": -1.99}}, "dipole_e_Å": 0.0, "positions_Å": "O80 9.28 3.36 11.06; O88 9.46 0.75 12.39; Y106 9.36 3.00 13.22; O109 7.29 2.23 13.59; O111 9.39 5.20 13.59; O115 11.37 2.33 13.72"}, {"state": "the surface with 1 hfac on its Y atom and 1 H on its O atoms", "formula": "Y₄₈C₅H₂O₇₄F₆", "other_starts_relaxed_by_dft_lie_higher_by_eV": [0.0, 0.0, 0.11], "bonded_neighbours_Å": {"Y106": "O115 2.15, O80 2.23, O111 2.23, O109 2.25, O88 2.45, O133 2.84", "H135": "O118 0.96"}, "bonds_that_tie_it_to_the_surface_Å": {"Y106": [2.15, 2.23, 2.23, 2.25, 2.45]}, "ligands'_bonds_to_metal_atoms_Å": ["hfac: O121–Y97 2.48, F125–Y97 2.66, O133–Y103 2.59, O133–Y106 2.84"], "rise_from_its_starting_place_Å": 0.04, "bader_charges_e": {"Y106": 2.21, "O121": -1.24, "O133": -1.23, "sum over the ligands": -0.96}, "gap_eV": {"r²SCAN+rVV10": 2.06, "HSE06-D3(BJ)": 3.11}, "band_edges_from_the_vacuum_eV": {"r²SCAN+rVV10": {"highest_filled": -5.61, "lowest_empty": -3.55}, "HSE06-D3(BJ)": {"highest_filled": -6.28, "lowest_empty": -3.16}}, "dipole_e_Å": 0.09, "positions_Å": "O80 9.26 3.37 11.06; O88 9.46 0.75 12.34; Y96 5.62 -2.88 12.78; Y97 9.69 -3.38 12.86; Y103 11.36 0.23 13.27; Y106 9.34 3.01 13.26; O109 7.26 2.20 13.55; O111 9.38 5.22 13.59; O115 11.39 2.43 13.54; O118 13.17 -1.04 14.27; O121 9.71 -1.80 14.77; C122 8.64 -1.65 15.41; C123 7.88 -2.96 15.77; F124 7.96 -3.23 17.06; F125 8.40 -4.02 15.09; F126 6.56 -2.92 15.45; C127 8.05 -0.48 15.88; C128 8.73 0.76 15.78; C129 8.13 1.95 16.56; F130 8.57 1.91 17.83; F131 6.79 1.94 16.60; F132 8.54 3.12 16.04; O133 9.80 0.99 15.20; H134 7.11 -0.52 16.40; H135 13.27 -1.20 15.21"}, {"state": "Hhfac", "formula": "C₅H₂O₂F₆", "bonded_neighbours_Å": {"H1": "O14 1.01"}, "bader_charges_e": {"H1": 0.65, "O14": -1.16}}]}, "run_times": ["r²SCAN+rVV10 relaxation in our DFT code, with the learned potential PET-MAD choosing the steps, 5 runs (120 to 135 atoms): 65 to 291 s each on 16 vCPUs (AMD EPYC, Intel Xeon).", "r²SCAN+rVV10 single point in our DFT code, with a search for lower electronic states, 5 runs (120 to 135 atoms): 198 to 475 s each on 16 vCPUs (AMD EPYC, Intel Xeon).", "search for low forms with the learned potential PET-MAD and D3(BJ), 4 runs (122 to 135 atoms): 1,434 to 4,122 s each on 16 vCPUs (AMD EPYC, Intel Xeon).", "search for low forms with the learned potential PET-MAD and D3(BJ) (120 atoms): 2,345 s on 32 vCPUs (AMD EPYC).", "rev-vdW-DF2 single point in our DFT code, with a search for lower electronic states, 2 runs (120 to 135 atoms): 73 to 75 s each on 16 vCPUs (AMD EPYC).", "RPBE single point in our DFT code, with a search for lower electronic states, 2 runs (120 to 135 atoms): 57 to 60 s each on 16 vCPUs (AMD EPYC).", "HSE06-D3(BJ) single point in our DFT code, with a search for lower electronic states, 2 runs (120 to 135 atoms): 18 to 22 s each on one H200.", "ωB97M-V single point in our DFT code, with a search for lower electronic states, 2 runs (120 to 135 atoms): 44 to 61 s each on one H200.", "search for a molecule's low forms with the learned potential OrbMol-v2 (15 atoms): 82 s on 8 vCPUs (AMD EPYC).", "r²SCAN+rVV10 relaxation of a molecule in our DFT code, with the learned potential OrbMol-v2 choosing the steps (15 atoms): 27 s on 16 vCPUs (AMD EPYC).", "r²SCAN+rVV10 single point of a molecule in our DFT code, with a search for lower electronic states (15 atoms): 29 s on 16 vCPUs (AMD EPYC).", "rev-vdW-DF2 single point of a molecule in our DFT code, with a search for lower electronic states (15 atoms): 20 s on 16 vCPUs (AMD EPYC).", "RPBE single point of a molecule in our DFT code, with a search for lower electronic states (15 atoms): 13 s on 16 vCPUs (AMD EPYC).", "HSE06-D3(BJ) single point of a molecule in our DFT code, with a search for lower electronic states (15 atoms): 19 s on one H200.", "ωB97M-V single point of a molecule in our DFT code, with a search for lower electronic states (15 atoms): 22 s on one H200."]}